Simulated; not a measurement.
{"formula": "Rb3PuV2O8", "space_group": "P-3m1", "property": "relaxed structure and formation energy", "method": {"name": "r²SCAN+U (U = 1 eV on Pu and 1 eV on V)", "program": "dft", "known_error": "On 18 oxides and halides of Np and Pu in our tests, each left out of the fit of its elements' energies, it missed measured formation enthalpies by 0.04 eV per atom on average, but, partly against estimated enthalpies, it put some halides 0.05 to 0.27 too low."}, "notes": ["A learned potential took the relaxation's first steps, and DFT finished it. No distortion of lower symmetry was looked for, except any that an order of spins or orbitals brings, so the crystal may be unstable against one.", "The values with spin–orbit coupling rest on a further run, with no atom moved and the spins started along c. All the others leave it out.", "The hull is built from a list of measured and predicted phases of these elements, in the same method. Most of those were relaxed by a learned potential and then loosely by DFT, which in a few left the potential's cell as it was.", "The energies of the metals with a U, and of O₂, F₂ and Cl₂, each have a shift that is fitted to measured formation enthalpies.", "The density takes Pu's mass number as 244.", "A label such as Rb1 counts that element's sites, in the structure's order.", "The formation energy is relative to bcc Rb, Pu's fitted energy, V's fitted energy and O₂'s fitted energy.", "Our list of phases has no other structure of this formula, so none was compared.", "The moments on plutonium are the spins alone, without the orbital moment, which opposes the spin and is usually as large or larger. The real moments on plutonium, and their order, may be quite different, or they may vanish. With five 5f electrons plutonium's real moment is about 1 μB at most, and with six it is zero, so a larger spin here doesn't mean a larger real moment.", "Plutonium has no stable isotope, so this crystal is radioactive.", "The formation energy isn't corrected for spin–orbit coupling.", "In our tests on NpO₂ and PuO₂, the gap in r²SCAN+U was 0.9 to 1.4 eV too narrow (against the measured gaps in McCleskey et al., J. Appl. Phys. 113, 013515, 2013).", "With spin–orbit coupling a gap in r²SCAN+U is usually too narrow, so it needn't be nearer the real one than the gap without.", "r²SCAN+U can choose the wrong magnetic order, or give one to a crystal that really has none."], "caution": "Some of these results are doubtful; see the notes after them.", "structure": {"cell": {"a": 6.083, "c": 7.903}, "sites": [["Rb", "1a", 0, 0, 0], ["Rb", "2d", "1/3", "2/3", 0.3045], ["Pu", "1b", 0, 0, 0.5], ["V", "2d", "1/3", "2/3", 0.7525], ["O", "2d", "1/3", "2/3", 0.9611], ["O", "6i", 0.1782, 0.8218, 0.6767]], "relaxed_in": "r²SCAN+U (U = 1 eV on Pu and 1 eV on V)", "before_relaxation": {"source": "a calculated one from the Alexandria database", "space_group": "P-3m1", "cell": {"a": 6.128, "c": 8.047}, "sites": [["Rb", "1a", 0, 0, 0], ["Rb", "2d", "1/3", "2/3", 0.2933], ["Pu", "1b", 0, 0, 0.5], ["V", "2d", "1/3", "2/3", 0.7425], ["O", "2d", "1/3", "2/3", 0.952], ["O", "6i", 0.1751, 0.8249, 0.6678]]}}, "values": {"formation_energy_eV_per_atom": -2.647, "energy_above_hull_meV_per_atom": 9, "band_gap_eV": 1.46, "gap_is_direct": false, "least_direct_gap_eV": 1.47, "density_g_per_cm3": 4.79, "volume_Å3_per_atom": 18.09, "magnetic_order": "ferromagnetic", "kind_of_order_is_decided_in_this_method": false, "net_moment_μB_per_formula_unit": 5.0, "band_gap_with_spin_orbit_eV": 1.04, "dimensions_of_bonding": 3, "is_polar": false, "nearest_neighbours_Å": {"V–O": 1.65, "Pu–O": 2.34, "Rb–O": 2.71}, "neighbours": {"Rb1": "12 O (6 at 3.17 and 6 at 3.53 Å)", "Rb2": "10 O (1 at 2.71, 6 at 3.05 and 3 at 3.37 Å)", "Pu": "6 O at 2.34 Å [PuO₆ octahedron]", "V": "4 O (1 at 1.65 and 3 at 1.74 Å) [VO₄ tetrahedron]", "O1": "1 V at 1.65 Å and 4 Rb (1 at 2.71 and 3 at 3.53 Å)", "O2": "1 V at 1.74 Å, 1 Pu at 2.34 Å and 4 Rb (2 at 3.05, 1 at 3.17 and 1 at 3.37 Å)"}, "shortest_distances_of_other_pairs_Å": {"Rb–V": 3.54, "Rb–Pu": 3.84}, "lowest_mixture_of_other_formulas": [{"formula": "Rb4V2O7", "space_group": "C2/m", "share_of_atoms": 0.696, "formation_energy_eV_per_atom": -2.38, "structure_is_by_analogy": true}, {"formula": "PuO2", "space_group": "Fm-3m", "share_of_atoms": 0.214, "formation_energy_eV_per_atom": -3.613, "structure_is_from": "the Materials Project"}, {"formula": "V2O3", "space_group": "C2/c", "share_of_atoms": 0.089, "formation_energy_eV_per_atom": -2.517, "structure_is_from": "the Materials Project"}], "energy_above_that_mixture_meV_per_atom": 9}, "notes_on_the_results": {"notes": ["The lowest orders that were compared lie within 1 meV per magnetic atom of each other, so in this method the crystal would order only below about 10 K, if at all, unless other pairs of spins couple more strongly.", "Through its 6 O, Pu shares corners with 6 V. Through its 4 O, V shares corners with 3 Pu. That count leaves out Rb.", "The magnetic order is undecided, since the lowest states are too close to rank with confidence.", "The gap depends on the order: in r²SCAN+U and on the same k-points, another state, with opposed spins and no net moment, has a gap that is 0.05 eV wider.", "An order of the f orbitals strains the crystal by up to 0.3% and shifts atoms by up to 0.02 Å, which is averaged out in the structure that is given. Before that averaging, Pu has 6 O (4 at 2.33 and 2 at 2.36 Å).", "Occupations of the f and d shells' natural orbitals, out of 1 for each spin, with U = 1 eV on Pu and 1 eV on V: Pu, majority 1.00, 0.99, 0.98 × 2, 0.97, 0.07 × 2 and minority 0.05 × 2, 0.04, 0.02 × 3, 0.00; V, majority 0.37, 0.35, 0.34, 0.31, 0.30 and minority 0.37, 0.34 × 2, 0.28 × 2. These 5f orbitals are found without spin–orbit coupling, which would mix them, so the real states are combinations of them.", "The electrons with a U may settle in several states, and this is the lowest that a search found in this cell. The orbitals with a U have less symmetry than the starting structure, and the atoms were free to follow.", "The band gap is indirect, from M to Γ. Both edges of the gap belong to the majority spin. The least direct gap within one spin lies at Γ."]}, "run_times": {"relaxation_and_ground_state": ["The learned potential PET-OMat, first guess at the structure, which DFT may not use (14 atoms): 12 s on 4 vCPUs (Intel Xeon).", "r²SCAN+U single point, 12 runs (14 atoms, spin-polarised): from 25 s (36 k-points, light settings) to 2.0 min (36 k-points) on 4 vCPUs (Intel Xeon), summing to 9.9 min.", "r²SCAN+U single point, 5 runs (28 atoms, spin-polarised, light settings): from 18 s (25 k-points) to 31 s (18 k-points) on 16 vCPUs (Intel Xeon), summing to 2.2 min.", "r²SCAN+U search for the lowest filling of the orbitals, 3 runs (14 atoms, spin-polarised, light settings): from 37 s (16 k-points) to 4.7 min (18 k-points) on 4 vCPUs (Intel Xeon), summing to 8.4 min.", "r²SCAN+U relaxation, 5 runs (spin-polarised): from 2.0 min (14 atoms, 144 k-points, 2 steps) to 5.0 min (14 atoms, 36 k-points, 18 steps) on 16 vCPUs (Intel Xeon), summing to 14 min.", "r²SCAN+U single point with band energies, 2 runs (14 atoms, 144 k-points, spin-polarised): 23 s (bands at 10 k-points) and 27 s (bands at 90 k-points) on 16 vCPUs (Intel Xeon).", "r²SCAN+U single point with band energies (14 atoms, 30 k-points, bands at 14 k-points, spin-polarised): 63 s on 4 vCPUs (Intel Xeon).", "r²SCAN+U+SOC single point with band energies, 2 runs (14 atoms, 30 k-points): 2.6 min (bands at 14 k-points) and 2.9 min (with a search for the band edges over many further k-points) on 16 vCPUs (Intel Xeon).", "Together these used 7.4 vCPU-hours."]}}